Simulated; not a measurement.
{"formula": "LaInIrO6", "space_group": "P-31c", "property": "effective masses", "method": {"name": "r²SCAN without spin–orbit coupling or phonons, as the bare bands' conductivity masses, averaged over each edge's carriers at 300 K", "program": "The DFT code and BoltzTraP2 26.3.1", "known_error": "We have no test on magnets, whose masses depend strongly on the functional."}, "notes": ["A carrier's mass is the harmonic mean over directions.", "The distance to the next band is the least at one k-point, among the states within 0.1 eV of the edge.", "The masses are averaged over magnetic domains.", "Spin–orbit coupling on its heavy atoms can change the masses markedly.", "The moments are held in their order, which a real crystal may have lost at 300 K. Another order, even of nearly the same energy, can halve or double a heavy mass.", "The remaining notes are on the crystal's structure and ground state.", "The magnetic orders were compared without spin–orbit coupling, which is strong on Ir, and can change which is lowest.", "r²SCAN can choose the wrong magnetic order, or give one to a crystal that really has none."], "caution": "Some of these results are doubtful; see the notes after them.", "values": {"electron_mass_mₑ": 2.4, "electron_masses_by_direction_mₑ": {"in the ab plane": 1.7, "along c": 13}, "electron_density_of_states_mass_mₑ": 4.3, "effective_density_of_conduction_states_at_300_K_per_cm3": 2.2e+20, "distance_to_the_next_conduction_band_of_its_spin_eV": 0.0, "hole_mass_mₑ": 2.8, "hole_masses_by_direction_mₑ": {"in the ab plane": 2.5, "along c": 4.0}, "hole_density_of_states_mass_mₑ": 3.9, "effective_density_of_valence_states_at_300_K_per_cm3": 1.9e+20, "distance_to_the_next_valence_band_of_its_spin_eV": 0.0}, "structure": {"cell": {"a": 5.408, "c": 10.142}, "sites": [["La", "2b", 0, 0, 0], ["In", "2c", "1/3", "2/3", 0.25], ["Ir", "2d", "2/3", "1/3", 0.25], ["O", "12i", 0.0323, 0.3807, 0.6421]], "relaxed_in": "r²SCAN", "starting_structure": "a calculated one from the Alexandria database"}, "ground_state": {"method": "r²SCAN", "program": "dft", "energy_above_hull_meV_per_atom": 42, "magnetic_order": "antiferromagnetic", "kind_of_order_is_decided_in_this_method": false}, "notes_on_the_results": {"notes": ["The gap of these bands, 0.68 eV, is well under HSE06's, 1.85, so their edges may be other states than the real ones, or have other shapes.", "The magnetic cell is twice as large as the crystal's primitive cell. That folds the bands, so the next band can be the same one, brought from another wavevector.", "The remaining notes are on the crystal's structure and ground state.", "The magnetic order is undecided, since the states that were compared may fill their orbitals differently.", "Without a U, the gap in r²SCAN of a compound with moments on an open d shell can be several times too narrow."]}, "run_times": {"this_property": ["r²SCAN single point with band energies, 5 runs (36 atoms, 84 k-points, spin-polarised): from 39 s (bands at 36 k-points) to 4.1 min (bands at 320 k-points) on 16 vCPUs (AMD EPYC), summing to 13 min.", "BoltzTraP2, band interpolation and Boltzmann transport (36 atoms, 24 bands, 490 irreducible k-points): 8 s on 4 vCPUs (Intel Xeon).", "Together these used 3.5 vCPU-hours."]}}